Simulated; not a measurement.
{"formula": "MgAl2C2", "space_group": "P-3m1", "property": "Seebeck coefficient against doping and temperature", "of": {"carriers": "electrons"}, "method": {"name": "Boltzmann equation at a constant relaxation time, on HSE06's bands with spin–orbit coupling, as our own script fitted them to its levels and r²SCAN's", "program": "The DFT code and BoltzTraP2 26.3.1"}, "notes": ["BoltzTraP2 interpolated the bands from 443 k-points that symmetry leaves distinct, and misses further points near the edges by about 1 meV.", "Each mass is that of one parabolic band with as many electrons and the same conductivity or Seebeck coefficient.", "The values without an axis are for grains of all orientations side by side.", "While one sign of carrier conducts, the coefficient depends on how the relaxation time changes with energy, and not on its length. The second set of values has scattering in proportion to the density of states, which in doped crystals missed measurements by more, nearly always falling short, and sometimes had the wrong sign.", "The highest power factor is sought among the dopings of 10¹⁷ to 10²¹ per cm³ that give the coefficient the carriers' own sign, and leave the Fermi level within 0.5 eV of the gap.", "Doping only moves the Fermi level in the static crystal's bands, which is crude at 10²¹ per cm³. Phonon drag and polarons are left out, and whether the crystal can be so doped or so heated isn't calculated.", "The remaining notes are on the crystal's structure and ground state.", "The gap in r²SCAN is typically 20 to 30% too narrow, by our tests."], "caution": "Some of these results are doubtful; see the notes after them.", "structure": {"cell": {"a": 3.373, "c": 5.785}, "sites": [["Mg", "1a", 0, 0, 0], ["Al", "2d", "1/3", "2/3", 0.3506], ["C", "2d", "1/3", "2/3", 0.7296]], "relaxed_in": "r²SCAN", "starting_structure": "a measured one from the Crystallography Open Database"}, "values": {"net_doping_per_cm3": [1e+18, 1e+19, 1e+20, 1e+21], "seebeck_coefficient_microvolt_per_K": {"300 K": [-520, -324, -145, -42], "600 K": [-615, -417, -227, -81], "900 K": [-671, -473, -279, -112]}, "seebeck_coefficient_with_scattering_by_density_of_states_microvolt_per_K": {"300 K": [-467, -272, -102, -21], "600 K": [-558, -361, -174, -51], "900 K": [-615, -417, -225, -79]}, "seebeck_coefficient_by_axis_microvolt_per_K": {"a": {"300 K": [-524, -328, -149, -46], "600 K": [-623, -425, -235, -87], "900 K": [-680, -482, -288, -118]}, "c": {"300 K": [-511, -314, -132, -21], "600 K": [-590, -392, -199, -46], "900 K": [-635, -437, -241, -71]}}, "conductivity_over_relaxation_time_1e18_per_ohm_m_s": {"300 K": [0.077, 0.77, 7.5, 62], "600 K": [0.072, 0.72, 7.0, 62], "900 K": [0.068, 0.68, 6.7, 60]}, "conductivity_over_relaxation_time_by_axis_1e18_per_ohm_m_s": {"a": {"300 K": [0.084, 0.84, 8.3, 79], "600 K": [0.082, 0.82, 8.2, 79], "900 K": [0.081, 0.81, 8.0, 78]}, "c": {"300 K": [0.062, 0.62, 5.7, 29], "600 K": [0.051, 0.5, 4.7, 27], "900 K": [0.041, 0.41, 3.9, 25]}}, "fermi_level_above_the_conduction_band_bottom_eV": {"300 K": [-0.09, -0.03, 0.05, 0.26], "600 K": [-0.24, -0.12, 0.01, 0.25], "900 K": [-0.41, -0.23, -0.04, 0.23]}, "conductivity_mass_in_electron_masses": {"300 K": [0.37, 0.37, 0.38, 0.45], "600 K": [0.39, 0.39, 0.4, 0.46], "900 K": [0.42, 0.42, 0.42, 0.47]}, "seebeck_mass_in_electron_masses": {"300 K": [1.2, 1.2, 1.2, 1.4], "600 K": [1.3, 1.3, 1.3, 1.4], "900 K": [1.3, 1.3, 1.3, 1.4]}, "highest_power_factor_over_relaxation_time_1e10_W_per_m_K2_s": {"300 K": 16, "600 K": 44, "900 K": 78}, "doping_at_that_power_factor_per_cm3": {"300 K": 1e+20, "600 K": 4e+20, "900 K": 6e+20}, "seebeck_coefficient_at_that_power_factor_microvolt_per_K": {"300 K": -130, "600 K": -132, "900 K": -141}, "gap_of_these_bands_eV": 2.49}, "ground_state": {"method": "r²SCAN", "program": "dft", "energy_above_hull_meV_per_atom": 0, "magnetic_order": "none"}, "notes_on_the_results": {"notes": ["The bands are r²SCAN's, corrected by a fit to HSE06's own levels at 72 k-points. Near the edges the fit misses a point that is left out of it by about 4 meV, on average.", "The bands have a gap of 2.49 eV, against a gap of 2.13 eV in r²SCAN with spin–orbit coupling.", "Within 0.3 eV of their bottom, the conduction bands have minima at a point near k = (0, 0.47, 0.33) (6 valleys). Here k is in the reciprocal axes of the conventional cell. Valleys with a barrier of under 15 meV between them count as one."], "on_the_method": {"known_error": "In our only tests with gaps over 1 eV in r²SCAN, on three oxides and TiCoSb, whose gaps reach 2.2 eV, it fell short of all 14 measured coefficients, typically by a third."}}, "run_times": {"this_property": ["r²SCAN+SOC single point with band energies, 3 runs (5 atoms, 196 k-points): from 8 s (bands at 24 k-points) to 14 s (bands at 94 k-points) on 4 vCPUs (AMD EPYC), summing to 30 s.", "r²SCAN+SOC single point with band energies, 2 runs (5 atoms, 196 k-points): 7 s (bands at 176 k-points) and 9 s (bands at 187 k-points) on 16 vCPUs (AMD EPYC).", "Gaussian-process model of a hybrid's correction to the bands, 3 runs: 1 s each on 4 vCPUs (AMD EPYC), summing to 3 s.", "HSE06+SOC single point with band energies, 2 runs (5 atoms, 144 k-points, light settings): 19 s (bands at 20 k-points) and 26 s (bands at 28 k-points) on 16 vCPUs (AMD EPYC).", "BoltzTraP2, band interpolation and Boltzmann transport (5 atoms, 5 bands, 443 irreducible k-points): 12 s on 4 vCPUs (AMD EPYC).", "BoltzTraP2, band interpolation and search for valleys (5 atoms, 5 bands, 443 irreducible k-points): 9 s on 4 vCPUs (AMD EPYC).", "Together these used 20 vCPU-minutes."]}}